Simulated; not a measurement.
{"material": "amorphous SiO₂/largely crystalline HfO₂ with an oxide layer of 75% Ba and 25% Rb", "family": "dipole layers between amorphous silica and largely crystalline hafnia", "design": {"dopant": "Ba", "codopant": "Rb", "share": 25}, "added_cations_1e14_per_cm2": {"Ba": 5.44, "Rb": 1.81}, "method": "Learned potentials made this structure. NEP89 quenched the two films, and PET-MAD relaxed them, and then, with every mass set to 25 u, melted the middle of the stack at 5000 K, held it at 3200 K for 4.5 ps, cooled it to 1400 K in 9 ps and then to 100 K, and relaxed it. r²SCAN at 500 eV (PAW, Γ point, dipole correction) then relaxed it for up to 12 steps, towards 0.12 eV/Å. Atoms tagged 0 stayed where the potentials put them, and those tagged 2 moved as one body. The undoped stacks' and crystalline oxides' values were calculated beforehand in the DFT code, with the same PAW files. A threshold shift is the vacuum step of a blank, which is the same stack with a layer of HfO₂, less this stack's.", "check_against_measurements": "This method missed its check: for six elements, differences between mean shifts were 0.32 V off, where 0.25 was allowed and predicting no change gives 0.44. That supports a large change's direction, and not its size. The other quantities are unchecked. No measured shift was compared for Ba. No measured shift was compared for Rb.", "limits": "There is no silicon channel, gate metal or fixed charge, and the layer was put at the interface by hand. The potentials have no explicit long-range electrostatics. PET-MAD's energies favour large dipoles more than r²SCAN's do, so it probably exaggerates differences between layers. The slab's free faces can set its gap. The melt's height is fixed by an assumed volume for each oxide, which the added thickness mostly repeats.", "note": "This is one small glass. Its step scatters from glass to glass by 0.6 to 1.2 V, depending on the layer, so only the mean of many is a prediction. A state's shares are as the DFT code divides it among the atoms, and another division would give other shares.", "zero_of_the_shifts": "The blank only adds HfO₂ to HfO₂, which should shift nothing, yet its vacuum step lies 0.26 ± 0.05 V from that of the stack with no layer, for an unknown cause. So the zero of these shifts is unsure by about that much, and those from the blank were mostly more negative than the measured ones.", "threshold_shift_of_all_cells_V": {"mean": -1.419, "standard_error": 0.091, "cells": 123, "mean_from_the_stack_with_no_layer": -1.155}, "r2SCAN": {"vacuum_step_hafnia_less_silica_eV": -1.025, "slab_gap_eV": 3.227, "highest_filled_state_shares": {"O": 0.95, "Si": 0.02, "Hf": 0.0, "Ba": 0.02, "Rb": 0.0}, "lowest_empty_state_shares": {"O": 0.49, "Si": 0.01, "Hf": 0.39, "Ba": 0.06, "Rb": 0.06}, "threshold_shift_V": -0.27, "largest_force_left_eV_per_angstrom": 0.763, "dopants": {"Ba": {"effective_coordination_number": 5.19, "oxygen_bond_angstrom": 2.681, "share_of_its_oxygens_on_Si": 0.79, "share_of_its_oxygens_on_Hf": 0.25}, "Rb": {"effective_coordination_number": 5.03, "oxygen_bond_angstrom": 2.896, "share_of_its_oxygens_on_Si": 0.78, "share_of_its_oxygens_on_Hf": 0.44}}, "Si_O_Si_bridges": 41, "oxygens_on_one_Si": 14, "O_O_bonds": 0}, "structure_from_the_learned_potentials": {"cell_angstrom": [10.5, 10.5, 30.0], "elements": "O O Si O O O O Si O O O Si O O O Si O Si Si O O O O O O O Si O Si Si O O O Si O O Si O Si O Si O O O O Si O O Si O Si O O O O Si O O Si O O Si Si O O Si Si O Si Si O O O O Hf O O O O O O O O O Hf Hf O Hf Hf O O Hf O Hf O O O Hf O Hf Hf O O O O O O Hf Hf O O O Hf Hf O O Hf O Hf O O Hf O O O Hf O O O O Hf Hf O Hf O O O Hf O O O O Hf Hf O Ba O O Rb Ba Ba O O Ba Ba O Rb O Ba", "tags": "100010011000011001001011001001101010111110011001111100111000010011110011221211122212221211122112112121212221221112121211222212211112221121112121111111111111111", "positions_angstrom": [[6.371, 8.975, 10.067], [10.329, 9.98, 5.643], [3.38, 1.358, 6.346], [6.757, 5.049, 8.54], [0.677, 9.398, 10.184], [6.169, 8.656, 5.842], [4.841, 9.188, 8.025], [4.421, 9.646, 12.248], [4.412, 7.96, 12.354], [3.032, 5.545, 5.418], [8.821, 7.913, 5.719], [7.364, 7.682, 6.386], [7.902, 3.769, 6.571], [8.155, 7.287, 10.67], [3.592, 2.011, 10.683], [0.332, 0.782, 6.461], [10.494, 8.426, 7.751], [4.368, 2.031, 9.263], [10.331, 9.633, 8.84], [9.469, 2.91, 8.567], [9.483, 3.339, 11.073], [4.723, 3.605, 9.167], [5.064, 5.918, 10.478], [5.554, 0.926, 9.342], [10.488, 4.592, 6.863], [1.016, 7.548, 5.452], [10.425, 3.249, 9.787], [3.54, 8.05, 6.08], [9.413, 3.357, 7.006], [4.918, 6.47, 12.028], [8.635, 0.254, 16.016], [0.295, 0.471, 8.065], [1.076, 2.15, 9.891], [10.304, 8.426, 6.121], [5.792, 10.471, 12.339], [1.853, 0.997, 6.025], [0.747, 9.848, 11.794], [6.403, 6.368, 12.659], [2.038, 2.028, 11.192], [1.545, 5.759, 14.08], [8.403, 9.66, 17.11], [9.912, 2.078, 6.139], [6.963, 6.157, 6.082], [3.865, 5.442, 12.722], [0.746, 4.666, 9.354], [3.625, 4.202, 6.184], [1.872, 6.428, 7.583], [1.224, 8.526, 12.564], [7.731, 8.368, 9.498], [3.97, 9.719, 10.612], [5.83, 4.636, 9.796], [6.968, 8.812, 17.08], [3.558, 1.579, 7.953], [3.666, 2.724, 5.494], [6.781, 3.931, 10.915], [5.14, 9.838, 9.499], [3.2, 3.659, 14.594], [4.324, 0.111, 5.879], [2.386, 6.914, 6.099], [5.187, 4.408, 6.551], [7.48, 7.823, 7.985], [7.945, 6.769, 12.257], [4.714, 9.126, 6.424], [2.556, 3.998, 7.407], [10.0, 0.096, 12.447], [8.129, 3.788, 11.896], [3.073, 5.213, 14.2], [1.852, 0.58, 11.862], [6.7, 4.818, 6.928], [1.29, 4.928, 7.819], [8.687, 5.303, 12.28], [8.782, 9.589, 9.329], [6.442, 5.736, 24.518], [1.192, 8.49, 22.758], [1.337, 5.8, 20.273], [1.183, 5.762, 22.566], [3.244, 9.364, 17.272], [0.93, 4.458, 18.762], [5.47, 0.539, 18.538], [4.696, 8.492, 22.746], [4.694, 0.517, 22.561], [6.442, 0.486, 24.514], [10.138, 6.902, 20.619], [2.939, 5.737, 24.512], [9.944, 9.61, 23.055], [8.19, 1.773, 24.15], [3.781, 6.134, 15.341], [8.191, 7.022, 24.148], [1.183, 0.656, 20.464], [10.072, 1.86, 20.234], [1.065, 9.893, 18.965], [4.692, 1.774, 24.144], [4.69, 3.24, 22.755], [4.723, 5.445, 20.374], [6.551, 4.728, 20.996], [9.942, 8.174, 24.582], [8.129, 7.894, 19.816], [8.137, 0.875, 20.389], [6.44, 8.177, 24.57], [2.705, 8.604, 19.057], [4.691, 7.027, 24.139], [4.6, 8.987, 19.629], [6.439, 2.927, 24.579], [6.609, 9.87, 20.864], [1.188, 3.238, 22.755], [9.939, 5.733, 24.518], [8.198, 8.487, 22.757], [3.509, 0.874, 17.436], [9.937, 4.356, 23.048], [9.938, 2.925, 24.575], [8.317, 10.174, 18.745], [1.152, 7.308, 18.7], [8.115, 5.989, 20.415], [2.938, 4.358, 23.048], [9.94, 9.898, 20.918], [2.945, 8.176, 24.569], [4.707, 0.352, 20.45], [9.945, 0.484, 24.527], [9.678, 3.617, 19.172], [2.899, 4.515, 20.958], [2.939, 2.926, 24.575], [2.945, 9.609, 23.044], [8.197, 0.511, 22.57], [4.693, 5.762, 22.562], [4.891, 2.279, 16.866], [1.19, 1.773, 24.147], [2.946, 0.485, 24.512], [8.054, 2.367, 18.736], [6.003, 6.742, 19.4], [6.241, 1.851, 20.508], [6.059, 2.516, 18.538], [6.442, 4.358, 23.049], [8.188, 3.233, 22.755], [1.188, 7.024, 24.146], [9.742, 4.476, 20.914], [2.043, 1.719, 16.561], [8.189, 5.761, 22.566], [10.015, 8.476, 19.304], [3.166, 6.787, 19.957], [3.039, 1.308, 19.416], [1.187, 0.515, 22.566], [2.774, 9.811, 20.956], [6.448, 9.609, 23.044], [6.476, 8.684, 19.045], [1.755, 3.211, 12.2], [5.026, 2.341, 13.186], [8.481, 5.115, 18.656], [8.577, 7.68, 13.368], [9.828, 6.326, 15.68], [2.998, 4.196, 17.134], [7.934, 10.221, 13.598], [9.565, 8.519, 17.291], [3.594, 10.158, 13.534], [2.466, 8.382, 14.83], [0.895, 1.946, 14.238], [4.927, 4.119, 18.883], [6.335, 6.311, 16.028], [7.717, 2.87, 13.108], [0.894, 6.183, 11.711]]}, "structure_after_r2SCAN": {"cell_angstrom": [10.5, 10.5, 30.0], "elements": "O O Si O O O O Si O O O Si O O O Si O Si Si O O O O O O O Si O Si Si O O O Si O O Si O Si O Si O O O O Si O O Si O Si O O O O Si O O Si O O Si Si O O Si Si O Si Si O O O O Hf O O O O O O O O O Hf Hf O Hf Hf O O Hf O Hf O O O Hf O Hf Hf O O O O O O Hf Hf O O O Hf Hf O O Hf O Hf O O Hf O O O Hf O O O O Hf Hf O Hf O O O Hf O O O O Hf Hf O Ba O O Rb Ba Ba O O Ba Ba O Rb O Ba", "tags": "100010011000011001001011001001101010111110011001111100111000010011110011221211122212221211122112112121212221221112121211222212211112221121112121111111111111111", "positions_angstrom": [[6.419, 8.977, 10.045], [10.329, 9.98, 5.643], [3.38, 1.358, 6.346], [6.757, 5.049, 8.54], [0.745, 9.306, 10.117], [6.169, 8.656, 5.842], [4.841, 9.188, 8.025], [4.477, 9.503, 12.32], [4.238, 7.824, 12.355], [3.032, 5.545, 5.418], [8.821, 7.913, 5.719], [7.364, 7.682, 6.386], [7.902, 3.769, 6.571], [8.27, 7.297, 10.595], [3.551, 1.995, 10.675], [0.332, 0.782, 6.461], [10.494, 8.426, 7.751], [4.344, 2.033, 9.27], [10.331, 9.633, 8.84], [9.469, 2.91, 8.567], [9.484, 3.476, 11.043], [4.723, 3.605, 9.167], [5.044, 5.951, 10.38], [5.549, 0.94, 9.374], [10.488, 4.592, 6.863], [1.016, 7.548, 5.452], [10.431, 3.256, 9.78], [3.54, 8.05, 6.08], [9.413, 3.357, 7.006], [4.94, 6.426, 11.948], [10.124, -0.176, 15.641], [0.295, 0.471, 8.065], [1.043, 2.131, 9.94], [10.304, 8.426, 6.121], [5.944, 10.099, 12.583], [1.853, 0.997, 6.025], [0.726, 9.778, 11.725], [6.446, 6.537, 12.495], [1.999, 1.971, 11.243], [1.812, 5.658, 14.035], [9.911, 9.213, 16.739], [9.912, 2.078, 6.139], [6.963, 6.157, 6.082], [4.056, 5.235, 12.613], [0.772, 4.654, 9.352], [3.625, 4.202, 6.184], [1.872, 6.428, 7.583], [1.169, 8.514, 12.607], [7.782, 8.388, 9.472], [4.078, 9.715, 10.688], [5.824, 4.647, 9.781], [8.483, 8.371, 16.711], [3.558, 1.579, 7.953], [3.666, 2.724, 5.494], [6.768, 4.001, 10.946], [5.175, 9.831, 9.506], [3.496, 3.475, 14.474], [4.324, 0.111, 5.879], [2.386, 6.914, 6.099], [5.187, 4.408, 6.551], [7.48, 7.823, 7.985], [8.014, 6.889, 12.192], [4.714, 9.126, 6.424], [2.556, 3.998, 7.407], [9.866, 0.049, 12.075], [8.153, 3.884, 11.895], [3.305, 5.041, 14.123], [1.856, 0.489, 11.855], [6.7, 4.818, 6.928], [1.29, 4.928, 7.819], [8.691, 5.38, 12.346], [8.786, 9.64, 9.296], [7.981, 5.228, 24.123], [2.731, 7.982, 22.362], [2.87, 5.3, 19.889], [2.723, 5.254, 22.171], [4.694, 8.9, 16.87], [2.475, 3.958, 18.424], [6.95, 0.039, 18.122], [6.235, 7.984, 22.351], [6.234, 0.009, 22.166], [7.981, -0.022, 24.118], [11.664, 6.401, 20.258], [4.479, 5.229, 24.117], [11.484, 9.102, 22.66], [9.729, 1.265, 23.756], [4.143, 5.916, 15.207], [9.73, 6.514, 23.753], [2.713, 0.151, 20.074], [11.596, 1.345, 19.843], [2.595, 9.399, 18.564], [6.231, 1.267, 23.749], [6.23, 2.732, 22.36], [6.274, 4.914, 19.978], [8.098, 4.193, 20.611], [11.481, 7.667, 24.188], [9.685, 7.359, 19.364], [9.672, 0.394, 19.998], [7.979, 7.669, 24.175], [4.236, 8.095, 18.654], [6.231, 6.519, 23.744], [6.128, 8.47, 19.21], [7.979, 2.419, 24.184], [8.149, 9.358, 20.457], [2.727, 2.73, 22.36], [11.478, 5.225, 24.123], [9.737, 7.979, 22.362], [4.937, 0.415, 17.068], [11.476, 3.849, 22.653], [11.478, 2.417, 24.18], [9.864, 9.691, 18.367], [2.654, 6.824, 18.343], [9.647, 5.461, 20.015], [4.477, 3.85, 22.653], [11.49, 9.379, 20.533], [4.484, 7.668, 24.174], [6.231, -0.16, 20.043], [11.484, -0.024, 24.132], [11.229, 3.102, 18.775], [4.436, 4.024, 20.573], [4.478, 2.418, 24.18], [4.484, 9.101, 22.649], [9.736, 0.003, 22.175], [6.232, 5.254, 22.167], [6.351, 1.766, 16.406], [2.729, 1.265, 23.752], [4.485, -0.023, 24.117], [9.587, 1.855, 18.298], [7.562, 6.247, 19.097], [7.778, 1.33, 20.07], [7.587, 2.003, 18.096], [7.981, 3.85, 22.654], [9.727, 2.726, 22.36], [2.728, 6.516, 23.752], [11.268, 3.952, 20.518], [3.409, 1.275, 16.387], [9.728, 5.253, 22.171], [11.554, 7.976, 18.943], [4.724, 6.213, 19.414], [4.562, 0.811, 19.084], [2.726, 0.007, 22.171], [4.302, 9.28, 20.558], [7.987, 9.102, 22.649], [8.022, 8.173, 18.68], [1.748, 3.107, 12.293], [5.249, 2.203, 12.954], [10.024, 4.588, 18.265], [8.609, 7.807, 13.308], [9.927, 5.866, 15.495], [4.47, 3.825, 16.823], [8.249, 10.356, 13.736], [11.097, 8.094, 16.877], [3.608, 10.112, 13.535], [2.574, 8.149, 14.918], [1.64, 1.497, 14.392], [6.488, 3.59, 18.498], [6.455, 7.287, 15.159], [7.765, 2.896, 13.067], [1.011, 6.167, 11.727]]}, "run_times": ["melt and quench of 2 cells with the learned potential PET-MAD, 64 runs (159 atoms): 1,761 to 6,635 s each on 4 vCPUs (AMD EPYC, Intel Xeon).", "r²SCAN relaxation, 123 runs (159 atoms): 126 to 4,817 s each on 16 vCPUs (AMD EPYC, Intel Xeon).", "HSE06 single point, 4 runs (159 atoms): 655 to 1,001 s each on 16 vCPUs (Intel Xeon)."]}